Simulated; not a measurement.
{"material": "amorphous Ga₀.₈Nb₀.₂O₁.₇ on GaN", "family": "amorphous insulators on GaN and silicon carbide", "design": {"channel": "GaN", "host": "Ga", "guest": "Nb", "share": 0.2, "nitrogen": 0}, "what": "one periodic stack of amorphous Ga₀.₈Nb₀.₂O₁.₇ and GaN(0001), with two interfaces", "formula": "Ga157Nb9H18N120O87", "method": "Quenched from the melt with the learned potential PET-MAD, and partly relaxed in r²SCAN with the channel's inner planes held. The barriers use this stack's line-up, HSE06 edges for the channel, and dielectric-dependent PBE0 edges for the vibrating glass. The channel is two mirrored halves, whose backs are capped with hydrogen and face each other across a gap.", "check_against_measurements": {"summary": "Barriers for holes were compared with 18 photoemission values from three groups, mostly of simple oxides on GaN. A change of insulator within one group's values was 0.63 eV off, against 1.03 eV for predicting no change, but among the metal oxides alone it was hardly better than predicting no change. Barriers for electrons failed the same check (1.6 eV off, no better than no change), and oxynitrides, the interface's own dipole and the other properties are unchecked.", "properties": {"barrier for holes": {"bar": "missed, with an error in a change of 0.63 eV, where 0.5 was allowed and predicting no change gives 1.03", "least_change_taken_as_resolved": "0.65 eV"}}, "failed": {"barrier for electrons": "an error in a change of 1.63 eV, against a bar of 0.50 and 1.60 for predicting no change"}}, "known_limit": "Against 12 measured cases on GaN and SiC, ten of this method's conduction edges were within about 0.8 eV, as often high as low. MgO's was about 3 eV too low, and that of an oxide of Al and Ti 1.5 eV too high. So a change in the barrier for electrons between insulators was no better than predicting none.", "caveats": ["By our own rule, a cell is partly crystallised if its cations' strongest Bragg peak is over half a perfect crystal's. Glassy ones have 0.15 to 0.4 of it, and some lie between.", "The hybrid's gaps of these glasses can miss those of real films by about 2 eV either way. Silica's is 9.9 eV against a measured 8.9 (Afanas'ev and Stesmans, 2000), and MgO's barriers on GaN are 2.3 eV for holes and 0.1 for electrons, against a measured 1.2 and 2.8 (Supardan and colleagues, 2019)."], "against_photoemission": "This very pair wasn't compared. In the check's Ga₂O₃ on GaN, the insulator's conduction edge over the channel's valence edge is 0.38 eV below one group's measured value, and the barrier for holes is within 0.1 eV of one group's measured value. This design may miss by another amount.", "quench_ps": 13.8, "partly_crystallised": false, "strongest_bragg_peak_of_the_cations": 0.219, "barriers_ev": {"electrons": 0.677, "holes": 1.577}, "r2scan_gap_at_one_k_point_ev": 1.904, "largest_force_left_ev_angstrom": 0.088, "structure_from_learned_potential": {"lattice_angstrom": [[9.567, 5.524, 0.0], [-9.567, 5.524, 0.0], [0.0, 0.0, 48.482]], "sites_fractional": [["Ga", 0.9983, 0.4985, 0.5776], ["Ga", 0.1661, 0.83, 0.5767], ["Ga", 0.0019, 0.0019, 0.5807], ["Ga", 0.1632, 0.3349, 0.5783], ["Ga", 0.331, 0.6648, 0.5781], ["Ga", 0.3363, 0.1616, 0.5782], ["Ga", 0.5014, 0.501, 0.5761], ["Ga", 0.6627, 0.8313, 0.5779], ["Ga", 0.5006, 0.9981, 0.5796], ["Ga", 0.6649, 0.3349, 0.5792], ["Ga", 0.8295, 0.6689, 0.5766], ["Ga", 0.8314, 0.1683, 0.5803], ["N", 0.1642, 0.6628, 0.5645], ["N", 0.3343, 0.9962, 0.5649], ["N", 0.1688, 0.1674, 0.5669], ["N", 0.3323, 0.4989, 0.5651], ["N", 0.497, 0.8324, 0.5649], ["N", 0.4984, 0.3314, 0.5648], ["N", 0.6654, 0.6682, 0.5636], ["N", 0.8343, 0.0015, 0.5672], ["N", 0.6649, 0.1672, 0.5664], ["N", 0.832, 0.5012, 0.5652], ["N", 0.9996, 0.8359, 0.5656], ["N", 0.9948, 0.3307, 0.5648], ["Ga", 0.1664, 0.6659, 0.5247], ["Ga", 0.3343, 0.9997, 0.525], ["Ga", 0.167, 0.1667, 0.5258], ["Ga", 0.333, 0.4999, 0.525], ["Ga", 0.4994, 0.8334, 0.5251], ["Ga", 0.5001, 0.3328, 0.5249], ["Ga", 0.6666, 0.6671, 0.5242], ["Ga", 0.8339, 0.0006, 0.5261], ["Ga", 0.6665, 0.1667, 0.5258], ["Ga", 0.833, 0.4997, 0.5251], ["Ga", 0.0, 0.8343, 0.5252], ["Ga", 0.9988, 0.3327, 0.525], ["N", 0.0, 0.5, 0.5119], ["N", 0.1667, 0.8333, 0.5119], ["N", 0.0, 0.0, 0.5119], ["N", 0.1667, 0.3333, 0.5119], ["N", 0.3333, 0.6667, 0.5119], ["N", 0.3333, 0.1667, 0.5119], ["N", 0.5, 0.5, 0.5119], ["N", 0.6667, 0.8333, 0.5119], ["N", 0.5, 0.0, 0.5119], ["N", 0.6667, 0.3333, 0.5119], ["N", 0.8333, 0.6667, 0.5119], ["N", 0.8333, 0.1667, 0.5119], ["Ga", 0.0, 0.5, 0.4716], ["Ga", 0.1667, 0.8333, 0.4716], ["Ga", 0.0, 0.0, 0.4716], ["Ga", 0.1667, 0.3333, 0.4716], ["Ga", 0.3333, 0.6667, 0.4716], ["Ga", 0.3333, 0.1667, 0.4716], ["Ga", 0.5, 0.5, 0.4716], ["Ga", 0.6667, 0.8333, 0.4716], ["Ga", 0.5, 0.0, 0.4716], ["Ga", 0.6667, 0.3333, 0.4716], ["Ga", 0.8333, 0.6667, 0.4716], ["Ga", 0.8333, 0.1667, 0.4716], ["N", 0.1667, 0.6667, 0.4584], ["N", 0.3333, 1.0, 0.4584], ["N", 0.1667, 0.1667, 0.4584], ["N", 0.3333, 0.5, 0.4584], ["N", 0.5, 0.8333, 0.4584], ["N", 0.5, 0.3333, 0.4584], ["N", 0.6667, 0.6667, 0.4584], ["N", 0.8333, 1.0, 0.4584], ["N", 0.6667, 0.1667, 0.4584], ["N", 0.8333, 0.5, 0.4584], ["N", 0.0, 0.8333, 0.4584], ["N", 1.0, 0.3333, 0.4584], ["Ga", 0.1667, 0.6667, 0.418], ["Ga", 0.3333, 1.0, 0.418], ["Ga", 0.1667, 0.1667, 0.418], ["Ga", 0.3333, 0.5, 0.418], ["Ga", 0.5, 0.8333, 0.418], ["Ga", 0.5, 0.3333, 0.418], ["Ga", 0.6667, 0.6667, 0.418], ["Ga", 0.8333, 1.0, 0.418], ["Ga", 0.6667, 0.1667, 0.418], ["Ga", 0.8333, 0.5, 0.418], ["Ga", 0.0, 0.8333, 0.418], ["Ga", 1.0, 0.3333, 0.418], ["N", 0.0, 0.5, 0.4048], ["N", 0.1667, 0.8333, 0.4048], ["N", 0.0, 0.0, 0.4048], ["N", 0.1667, 0.3333, 0.4048], ["N", 0.3333, 0.6667, 0.4048], ["N", 0.3333, 0.1667, 0.4048], ["N", 0.5, 0.5, 0.4048], ["N", 0.6667, 0.8333, 0.4048], ["N", 0.5, 0.0, 0.4048], ["N", 0.6667, 0.3333, 0.4048], ["N", 0.8333, 0.6667, 0.4048], ["N", 0.8333, 0.1667, 0.4048], ["Ga", 0.0, 0.5, 0.3644], ["Ga", 0.1667, 0.8333, 0.3644], ["Ga", 0.0, 0.0, 0.3644], ["Ga", 0.1667, 0.3333, 0.3644], ["Ga", 0.3333, 0.6667, 0.3644], ["Ga", 0.3333, 0.1667, 0.3644], ["Ga", 0.5, 0.5, 0.3644], ["Ga", 0.6667, 0.8333, 0.3644], ["Ga", 0.5, 0.0, 0.3644], ["Ga", 0.6667, 0.3333, 0.3644], ["Ga", 0.8333, 0.6667, 0.3644], ["Ga", 0.8333, 0.1667, 0.3644], ["N", 0.1667, 0.6667, 0.3512], ["N", 0.3333, 1.0, 0.3512], ["N", 0.1667, 0.1667, 0.3512], ["N", 0.3333, 0.5, 0.3512], ["N", 0.5, 0.8333, 0.3512], ["N", 0.5, 0.3333, 0.3512], ["N", 0.6667, 0.6667, 0.3512], ["N", 0.8333, 1.0, 0.3512], ["N", 0.6667, 0.1667, 0.3512], ["N", 0.8333, 0.5, 0.3512], ["N", 0.0, 0.8333, 0.3512], ["N", 1.0, 0.3333, 0.3512], ["H", 0.3333, 1.0, 0.3302], ["H", 0.1667, 0.1667, 0.3302], ["H", 0.3333, 0.5, 0.3302], ["H", 0.5, 0.8333, 0.3302], ["H", 0.6667, 0.6667, 0.3302], ["H", 0.6667, 0.1667, 0.3302], ["H", 0.8333, 0.5, 0.3302], ["H", 0.0, 0.8333, 0.3302], ["H", 1.0, 0.3333, 0.3302], ["Ga", 0.9991, 0.5003, 0.0003], ["Ga", 0.1663, 0.8267, 0.9997], ["Ga", 0.9929, 0.994, 0.0016], ["Ga", 0.1657, 0.3318, 0.9993], ["Ga", 0.33, 0.6655, 0.0006], ["Ga", 0.3267, 0.1592, 0.9995], ["Ga", 0.4971, 0.4937, 0.9982], ["Ga", 0.6579, 0.8273, 0.0023], ["Ga", 0.5049, 0.0011, 0.9982], ["Ga", 0.664, 0.3285, 0.9996], ["Ga", 0.8303, 0.662, 0.0011], ["Ga", 0.836, 0.1682, 0.9983], ["N", 0.1649, 0.664, 0.0144], ["N", 0.3347, 0.9971, 0.012], ["N", 0.1615, 0.1628, 0.0132], ["N", 0.3332, 0.4984, 0.0122], ["N", 0.495, 0.8323, 0.0139], ["N", 0.4939, 0.3263, 0.0129], ["N", 0.6611, 0.6601, 0.0138], ["N", 0.8278, 0.998, 0.0131], ["N", 0.6693, 0.1651, 0.0128], ["N", 0.8315, 0.4967, 0.0134], ["N", 0.9991, 0.8288, 0.0136], ["N", 0.0008, 0.3334, 0.0126], ["Ga", 0.1666, 0.6666, 0.0539], ["Ga", 0.3341, 0.9998, 0.0527], ["Ga", 0.1666, 0.1667, 0.0534], ["Ga", 0.3339, 0.4999, 0.0529], ["Ga", 0.499, 0.8337, 0.0537], ["Ga", 0.4993, 0.3325, 0.053], ["Ga", 0.6655, 0.665, 0.0536], ["Ga", 0.8327, 0.0005, 0.0535], ["Ga", 0.6671, 0.1663, 0.0529], ["Ga", 0.8332, 0.4994, 0.0535], ["Ga", 0.0002, 0.8324, 0.0536], ["Ga", 0.0001, 0.3332, 0.053], ["N", 0.0, 0.5, 0.0668], ["N", 0.1667, 0.8333, 0.0668], ["N", 0.0, 0.0, 0.0668], ["N", 0.1667, 0.3333, 0.0668], ["N", 0.3333, 0.6667, 0.0668], ["N", 0.3333, 0.1667, 0.0668], ["N", 0.5, 0.5, 0.0668], ["N", 0.6667, 0.8333, 0.0668], ["N", 0.5, 0.0, 0.0668], ["N", 0.6667, 0.3333, 0.0668], ["N", 0.8333, 0.6667, 0.0668], ["N", 0.8333, 0.1667, 0.0668], ["Ga", 0.0, 0.5, 0.1071], ["Ga", 0.1667, 0.8333, 0.1071], ["Ga", 0.0, 0.0, 0.1071], ["Ga", 0.1667, 0.3333, 0.1071], ["Ga", 0.3333, 0.6667, 0.1071], ["Ga", 0.3333, 0.1667, 0.1071], ["Ga", 0.5, 0.5, 0.1071], ["Ga", 0.6667, 0.8333, 0.1071], ["Ga", 0.5, 0.0, 0.1071], ["Ga", 0.6667, 0.3333, 0.1071], ["Ga", 0.8333, 0.6667, 0.1071], ["Ga", 0.8333, 0.1667, 0.1071], ["N", 0.1667, 0.6667, 0.1203], ["N", 0.3333, 1.0, 0.1203], ["N", 0.1667, 0.1667, 0.1203], ["N", 0.3333, 0.5, 0.1203], ["N", 0.5, 0.8333, 0.1203], ["N", 0.5, 0.3333, 0.1203], ["N", 0.6667, 0.6667, 0.1203], ["N", 0.8333, 1.0, 0.1203], ["N", 0.6667, 0.1667, 0.1203], ["N", 0.8333, 0.5, 0.1203], ["N", 0.0, 0.8333, 0.1203], ["N", 1.0, 0.3333, 0.1203], ["Ga", 0.1667, 0.6667, 0.1607], ["Ga", 0.3333, 1.0, 0.1607], ["Ga", 0.1667, 0.1667, 0.1607], ["Ga", 0.3333, 0.5, 0.1607], ["Ga", 0.5, 0.8333, 0.1607], ["Ga", 0.5, 0.3333, 0.1607], ["Ga", 0.6667, 0.6667, 0.1607], ["Ga", 0.8333, 1.0, 0.1607], ["Ga", 0.6667, 0.1667, 0.1607], ["Ga", 0.8333, 0.5, 0.1607], ["Ga", 0.0, 0.8333, 0.1607], ["Ga", 1.0, 0.3333, 0.1607], ["N", 0.0, 0.5, 0.1739], ["N", 0.1667, 0.8333, 0.1739], ["N", 0.0, 0.0, 0.1739], ["N", 0.1667, 0.3333, 0.1739], ["N", 0.3333, 0.6667, 0.1739], ["N", 0.3333, 0.1667, 0.1739], ["N", 0.5, 0.5, 0.1739], ["N", 0.6667, 0.8333, 0.1739], ["N", 0.5, 0.0, 0.1739], ["N", 0.6667, 0.3333, 0.1739], ["N", 0.8333, 0.6667, 0.1739], ["N", 0.8333, 0.1667, 0.1739], ["Ga", 0.0, 0.5, 0.2143], ["Ga", 0.1667, 0.8333, 0.2143], ["Ga", 0.0, 0.0, 0.2143], ["Ga", 0.1667, 0.3333, 0.2143], ["Ga", 0.3333, 0.6667, 0.2143], ["Ga", 0.3333, 0.1667, 0.2143], ["Ga", 0.5, 0.5, 0.2143], ["Ga", 0.6667, 0.8333, 0.2143], ["Ga", 0.5, 0.0, 0.2143], ["Ga", 0.6667, 0.3333, 0.2143], ["Ga", 0.8333, 0.6667, 0.2143], ["Ga", 0.8333, 0.1667, 0.2143], ["N", 0.1667, 0.6667, 0.2275], ["N", 0.3333, 1.0, 0.2275], ["N", 0.1667, 0.1667, 0.2275], ["N", 0.3333, 0.5, 0.2275], ["N", 0.5, 0.8333, 0.2275], ["N", 0.5, 0.3333, 0.2275], ["N", 0.6667, 0.6667, 0.2275], ["N", 0.8333, 1.0, 0.2275], ["N", 0.6667, 0.1667, 0.2275], ["N", 0.8333, 0.5, 0.2275], ["N", 0.0, 0.8333, 0.2275], ["N", 1.0, 0.3333, 0.2275], ["H", 0.3333, 1.0, 0.2485], ["H", 0.1667, 0.1667, 0.2485], ["H", 0.3333, 0.5, 0.2485], ["H", 0.5, 0.8333, 0.2485], ["H", 0.6667, 0.6667, 0.2485], ["H", 0.6667, 0.1667, 0.2485], ["H", 0.8333, 0.5, 0.2485], ["H", 0.0, 0.8333, 0.2485], ["H", 1.0, 0.3333, 0.2485], ["Ga", 0.1351, 0.9593, 0.9479], ["O", 0.2044, 0.0211, 0.6571], ["O", 0.0345, 0.5376, 0.9631], ["O", 0.8661, 0.1903, 0.96], ["Ga", 0.2499, 0.6224, 0.776], ["Ga", 0.6645, 0.4733, 0.9459], ["Ga", 0.9491, 0.8762, 0.852], ["O", 0.7063, 0.496, 0.708], ["O", 0.4219, 0.763, 0.7684], ["Ga", 0.6775, 0.0915, 0.6443], ["O", 0.8104, 0.2398, 0.6695], ["O", 0.7084, 0.5865, 0.8172], ["O", 0.5156, 0.9844, 0.618], ["O", 0.6624, 0.5869, 0.7661], ["O", 0.6824, 0.0643, 0.761], ["O", 0.1722, 0.8262, 0.6145], ["O", 0.3146, 0.6561, 0.6162], ["Ga", 0.2567, 0.1418, 0.8071], ["Ga", 0.8386, 0.5259, 0.6291], ["Ga", 0.9778, 0.6471, 0.7465], ["O", 0.6208, 0.1897, 0.9131], ["O", 0.4547, 0.231, 0.8079], ["O", 0.8145, 0.9812, 0.7032], ["O", 0.2244, 0.2576, 0.8301], ["O", 0.3029, 0.0025, 0.9102], ["O", 0.7513, 0.761, 0.9136], ["O", 0.7974, 0.6535, 0.9632], ["O", 0.638, 0.8038, 0.9643], ["O", 0.5173, 0.5002, 0.6142], ["Ga", 0.0298, 0.2806, 0.9333], ["O", 0.0173, 0.8889, 0.9173], ["O", 0.8194, 0.8964, 0.7609], ["O", 0.7597, 0.7252, 0.6668], ["O", 0.216, 0.471, 0.7536], ["Nb", 0.1645, 0.6326, 0.9357], ["O", 0.1407, 0.5024, 0.657], ["O", 0.8923, 0.2086, 0.7289], ["O", 0.6487, 0.3245, 0.7687], ["O", 0.4774, 0.179, 0.8624], ["O", 0.3647, 0.7429, 0.9143], ["Ga", 0.5717, 0.1728, 0.832], ["O", 0.2057, 0.189, 0.7726], ["O", 0.9037, 0.8669, 0.8167], ["O", 0.1245, 0.9666, 0.8677], ["O", 0.82, 0.4749, 0.6658], ["Ga", 0.6751, 0.8139, 0.6865], ["O", 0.5457, 0.1389, 0.6607], ["O", 0.6673, 0.3279, 0.9626], ["O", 0.1262, 0.469, 0.9194], ["O", 0.2073, 0.514, 0.8082], ["Ga", 0.0901, 0.7876, 0.7973], ["O", 0.1776, 0.3332, 0.9609], ["O", 0.4709, 0.6356, 0.6546], ["O", 0.1353, 0.697, 0.7697], ["Ga", 0.3136, 0.3027, 0.9433], ["O", 0.2997, 0.8147, 0.8613], ["O", 0.0013, 0.6386, 0.8233], ["O", 0.1654, 0.8239, 0.9615], ["O", 0.1961, 0.9586, 0.8095], ["Ga", 0.6432, 0.6644, 0.6345], ["O", 0.1327, 0.1984, 0.9164], ["O", 0.0294, 0.0059, 0.6195], ["Nb", 0.3071, 0.374, 0.7618], ["O", 0.6315, 0.8019, 0.6148], ["Ga", 0.7965, 0.0163, 0.7398], ["Ga", 0.7192, 0.8824, 0.8936], ["Ga", 0.0605, 0.8709, 0.6368], ["Ga", 0.9921, 0.3332, 0.6392], ["O", 0.4878, 0.4542, 0.96], ["O", 0.9294, 0.733, 0.7755], ["O", 0.9694, 0.9587, 0.9638], ["Ga", 0.058, 0.0446, 0.8956], ["Nb", 0.7774, 0.7683, 0.7883], ["O", 0.3275, 0.5491, 0.8632], ["Ga", 0.4757, 0.3322, 0.6317], ["Nb", 0.7563, 0.2725, 0.7467], ["O", 0.0058, 0.706, 0.6549], ["O", 0.6289, 0.9202, 0.6622], ["O", 0.8618, 0.4287, 0.8669], ["Nb", 0.8409, 0.5399, 0.8426], ["O", 0.0808, 0.7003, 0.9067], ["O", 0.5329, 0.3637, 0.6679], ["O", 0.9842, 0.5021, 0.6164], ["Ga", 0.3846, 0.7271, 0.8767], ["Ga", 0.6031, 0.5568, 0.7276], ["O", 0.876, 0.2115, 0.9083], ["O", 0.3852, 0.1556, 0.6151], ["Ga", 0.8648, 0.2629, 0.8734], ["Ga", 0.8621, 0.6468, 0.6863], ["Ga", 0.6411, 0.9528, 0.8374], ["O", 0.7192, 0.1358, 0.8507], ["O", 0.9013, 0.4522, 0.7454], ["Ga", 0.5529, 0.9155, 0.784], ["O", 0.4309, 0.4434, 0.7921], ["O", 0.6449, 0.2258, 0.7162], ["Ga", 0.4739, 0.7996, 0.6388], ["O", 0.9818, 0.7254, 0.7144], ["O", 0.0293, 0.3235, 0.854], ["Nb", 0.5942, 0.4201, 0.7951], ["O", 0.6023, 0.7113, 0.7169], ["O", 0.4253, 0.311, 0.9136], ["O", 0.5302, 0.003, 0.815], ["O", 0.6624, 0.8599, 0.8062], ["Ga", 0.2949, 0.4899, 0.6408], ["O", 0.2799, 0.1341, 0.9611], ["O", 0.3288, 0.8302, 0.6556], ["O", 0.8306, 0.1861, 0.6188], ["Ga", 0.1628, 0.6738, 0.6417], ["Ga", 0.1484, 0.1528, 0.6468], ["Nb", 0.2039, 0.4127, 0.839], ["O", 0.3312, 0.692, 0.9629], ["Ga", 0.2021, 0.8595, 0.8845], ["Ga", 0.7972, 0.8129, 0.95], ["O", 0.4281, 0.3982, 0.7336], ["Ga", 0.3687, 0.0107, 0.6431], ["O", 0.1387, 0.3543, 0.6149], ["O", 0.7558, 0.5139, 0.9135], ["O", 0.6523, 0.9508, 0.9195], ["Ga", 0.7126, 0.1286, 0.936], ["Nb", 0.46, 0.1739, 0.9004], ["O", 0.3059, 0.3232, 0.645], ["O", 0.8901, 0.98, 0.8738], ["Ga", 0.8888, 0.6904, 0.907], ["O", 0.5448, 0.0035, 0.9609], ["O", 0.5819, 0.8258, 0.8661], ["O", 0.6698, 0.3661, 0.6171], ["O", 0.8692, 0.696, 0.8669], ["Ga", 0.8971, 0.1658, 0.6912], ["O", 0.7032, 0.3639, 0.8222], ["O", 0.026, 0.2018, 0.6637], ["Ga", 0.4997, 0.8313, 0.9439], ["O", 0.8147, 0.67, 0.6152], ["Nb", 0.6589, 0.3211, 0.6815]]}, "structure_after_r2scan": {"lattice_angstrom": [[9.567, 5.524, 0.0], [-9.567, 5.524, 0.0], [0.0, 0.0, 48.482]], "sites_fractional": [["Ga", 0.9994, 0.4995, 0.5775], ["Ga", 0.1675, 0.8313, 0.5769], ["Ga", 0.0033, 0.0033, 0.5807], ["Ga", 0.165, 0.3365, 0.5782], ["Ga", 0.3325, 0.6665, 0.5783], ["Ga", 0.3379, 0.1634, 0.5786], ["Ga", 0.5029, 0.5024, 0.5766], ["Ga", 0.664, 0.8326, 0.5781], ["Ga", 0.5023, 0.9996, 0.5797], ["Ga", 0.6655, 0.3354, 0.5792], ["Ga", 0.8311, 0.6702, 0.5769], ["Ga", 0.8326, 0.1695, 0.5803], ["N", 0.1656, 0.6641, 0.5647], ["N", 0.3359, 0.998, 0.5652], ["N", 0.1703, 0.1687, 0.5669], ["N", 0.3343, 0.5008, 0.5653], ["N", 0.4985, 0.8338, 0.5651], ["N", 0.4995, 0.333, 0.5649], ["N", 0.6668, 0.6694, 0.5639], ["N", 0.8355, 0.0027, 0.5673], ["N", 0.6663, 0.1684, 0.5664], ["N", 0.8329, 0.5022, 0.5653], ["N", 0.001, 0.8372, 0.5657], ["N", 0.9964, 0.3321, 0.5649], ["Ga", 0.1666, 0.6661, 0.5248], ["Ga", 0.3345, 0.0, 0.5251], ["Ga", 0.1673, 0.1668, 0.5258], ["Ga", 0.3333, 0.5003, 0.5251], ["Ga", 0.4996, 0.8336, 0.5252], ["Ga", 0.5001, 0.3331, 0.525], ["Ga", 0.6667, 0.6673, 0.5243], ["Ga", 0.8341, 0.0009, 0.5261], ["Ga", 0.6667, 0.1668, 0.5258], ["Ga", 0.833, 0.5, 0.5251], ["Ga", 0.0001, 0.8344, 0.5252], ["Ga", 0.9989, 0.3328, 0.525], ["N", 0.0, 0.5, 0.5119], ["N", 0.1667, 0.8333, 0.5119], ["N", 0.0, 0.0, 0.5119], ["N", 0.1667, 0.3333, 0.5119], ["N", 0.3333, 0.6667, 0.5119], ["N", 0.3333, 0.1667, 0.5119], ["N", 0.5, 0.5, 0.5119], ["N", 0.6667, 0.8333, 0.5119], ["N", 0.5, 0.0, 0.5119], ["N", 0.6667, 0.3333, 0.5119], ["N", 0.8333, 0.6667, 0.5119], ["N", 0.8333, 0.1667, 0.5119], ["Ga", 0.0, 0.5, 0.4716], ["Ga", 0.1667, 0.8333, 0.4716], ["Ga", 0.0, 0.0, 0.4716], ["Ga", 0.1667, 0.3333, 0.4716], ["Ga", 0.3333, 0.6667, 0.4716], ["Ga", 0.3333, 0.1667, 0.4716], ["Ga", 0.5, 0.5, 0.4716], ["Ga", 0.6667, 0.8333, 0.4716], ["Ga", 0.5, 0.0, 0.4716], ["Ga", 0.6667, 0.3333, 0.4716], ["Ga", 0.8333, 0.6667, 0.4716], ["Ga", 0.8333, 0.1667, 0.4716], ["N", 0.1667, 0.6667, 0.4584], ["N", 0.3333, 1.0, 0.4584], ["N", 0.1667, 0.1667, 0.4584], ["N", 0.3333, 0.5, 0.4584], ["N", 0.5, 0.8333, 0.4584], ["N", 0.5, 0.3333, 0.4584], ["N", 0.6667, 0.6667, 0.4584], ["N", 0.8333, 1.0, 0.4584], ["N", 0.6667, 0.1667, 0.4584], ["N", 0.8333, 0.5, 0.4584], ["N", 0.0, 0.8333, 0.4584], ["N", 1.0, 0.3333, 0.4584], ["Ga", 0.1667, 0.6667, 0.418], ["Ga", 0.3333, 1.0, 0.418], ["Ga", 0.1667, 0.1667, 0.418], ["Ga", 0.3333, 0.5, 0.418], ["Ga", 0.5, 0.8333, 0.418], ["Ga", 0.5, 0.3333, 0.418], ["Ga", 0.6667, 0.6667, 0.418], ["Ga", 0.8333, 1.0, 0.418], ["Ga", 0.6667, 0.1667, 0.418], ["Ga", 0.8333, 0.5, 0.418], ["Ga", 0.0, 0.8333, 0.418], ["Ga", 1.0, 0.3333, 0.418], ["N", 0.0, 0.5, 0.4048], ["N", 0.1667, 0.8333, 0.4048], ["N", 0.0, 0.0, 0.4048], ["N", 0.1667, 0.3333, 0.4048], ["N", 0.3333, 0.6667, 0.4048], ["N", 0.3333, 0.1667, 0.4048], ["N", 0.5, 0.5, 0.4048], ["N", 0.6667, 0.8333, 0.4048], ["N", 0.5, 0.0, 0.4048], ["N", 0.6667, 0.3333, 0.4048], ["N", 0.8333, 0.6667, 0.4048], ["N", 0.8333, 0.1667, 0.4048], ["Ga", 0.0, 0.5, 0.3644], ["Ga", 0.1667, 0.8333, 0.3644], ["Ga", 0.0, 0.0, 0.3644], ["Ga", 0.1667, 0.3333, 0.3644], ["Ga", 0.3333, 0.6667, 0.3644], ["Ga", 0.3333, 0.1667, 0.3644], ["Ga", 0.5, 0.5, 0.3644], ["Ga", 0.6667, 0.8333, 0.3644], ["Ga", 0.5, 0.0, 0.3644], ["Ga", 0.6667, 0.3333, 0.3644], ["Ga", 0.8333, 0.6667, 0.3644], ["Ga", 0.8333, 0.1667, 0.3644], ["N", 0.1667, 0.6667, 0.3512], ["N", 0.3333, 1.0, 0.3512], ["N", 0.1667, 0.1667, 0.3512], ["N", 0.3333, 0.5, 0.3512], ["N", 0.5, 0.8333, 0.3512], ["N", 0.5, 0.3333, 0.3512], ["N", 0.6667, 0.6667, 0.3512], ["N", 0.8333, 1.0, 0.3512], ["N", 0.6667, 0.1667, 0.3512], ["N", 0.8333, 0.5, 0.3512], ["N", 0.0, 0.8333, 0.3512], ["N", 1.0, 0.3333, 0.3512], ["H", 0.3333, 1.0, 0.3302], ["H", 0.1667, 0.1667, 0.3302], ["H", 0.3333, 0.5, 0.3302], ["H", 0.5, 0.8333, 0.3302], ["H", 0.6667, 0.6667, 0.3302], ["H", 0.6667, 0.1667, 0.3302], ["H", 0.8333, 0.5, 0.3302], ["H", 0.0, 0.8333, 0.3302], ["H", 1.0, 0.3333, 0.3302], ["Ga", 0.0014, 0.5027, 0.0005], ["Ga", 0.1681, 0.8291, 0.9998], ["Ga", 0.9954, 0.9965, 0.0017], ["Ga", 0.1679, 0.3339, 0.9996], ["Ga", 0.3323, 0.668, 0.0009], ["Ga", 0.3292, 0.1619, 0.9997], ["Ga", 0.4993, 0.496, 0.9984], ["Ga", 0.6597, 0.8291, 0.0025], ["Ga", 0.5072, 0.0036, 0.9985], ["Ga", 0.6664, 0.3312, 0.9998], ["Ga", 0.8324, 0.6645, 0.0012], ["Ga", 0.838, 0.1706, 0.9985], ["N", 0.1673, 0.6664, 0.0144], ["N", 0.3367, 0.9993, 0.0121], ["N", 0.1636, 0.1649, 0.0133], ["N", 0.3355, 0.5008, 0.0124], ["N", 0.4973, 0.8345, 0.014], ["N", 0.4961, 0.3285, 0.0129], ["N", 0.6632, 0.6621, 0.0138], ["N", 0.8298, 0.9999, 0.0131], ["N", 0.6716, 0.1679, 0.0129], ["N", 0.8341, 0.4994, 0.0135], ["N", 0.0011, 0.8311, 0.0137], ["N", 0.003, 0.3357, 0.0127], ["Ga", 0.1667, 0.6669, 0.0539], ["Ga", 0.3344, 0.0001, 0.0528], ["Ga", 0.1667, 0.1669, 0.0535], ["Ga", 0.3342, 0.5002, 0.053], ["Ga", 0.4992, 0.834, 0.0538], ["Ga", 0.4995, 0.3328, 0.0531], ["Ga", 0.6657, 0.6652, 0.0537], ["Ga", 0.8329, 0.0008, 0.0535], ["Ga", 0.6674, 0.1667, 0.053], ["Ga", 0.8335, 0.4998, 0.0535], ["Ga", 0.0004, 0.8326, 0.0536], ["Ga", 0.0004, 0.3336, 0.0531], ["N", 0.0, 0.5, 0.0668], ["N", 0.1667, 0.8333, 0.0668], ["N", 0.0, 0.0, 0.0668], ["N", 0.1667, 0.3333, 0.0668], ["N", 0.3333, 0.6667, 0.0668], ["N", 0.3333, 0.1667, 0.0668], ["N", 0.5, 0.5, 0.0668], ["N", 0.6667, 0.8333, 0.0668], ["N", 0.5, 0.0, 0.0668], ["N", 0.6667, 0.3333, 0.0668], ["N", 0.8333, 0.6667, 0.0668], ["N", 0.8333, 0.1667, 0.0668], ["Ga", 0.0, 0.5, 0.1071], ["Ga", 0.1667, 0.8333, 0.1071], ["Ga", 0.0, 0.0, 0.1071], ["Ga", 0.1667, 0.3333, 0.1071], ["Ga", 0.3333, 0.6667, 0.1071], ["Ga", 0.3333, 0.1667, 0.1071], ["Ga", 0.5, 0.5, 0.1071], ["Ga", 0.6667, 0.8333, 0.1071], ["Ga", 0.5, 0.0, 0.1071], ["Ga", 0.6667, 0.3333, 0.1071], ["Ga", 0.8333, 0.6667, 0.1071], ["Ga", 0.8333, 0.1667, 0.1071], ["N", 0.1667, 0.6667, 0.1203], ["N", 0.3333, 1.0, 0.1203], ["N", 0.1667, 0.1667, 0.1203], ["N", 0.3333, 0.5, 0.1203], ["N", 0.5, 0.8333, 0.1203], ["N", 0.5, 0.3333, 0.1203], ["N", 0.6667, 0.6667, 0.1203], ["N", 0.8333, 1.0, 0.1203], ["N", 0.6667, 0.1667, 0.1203], ["N", 0.8333, 0.5, 0.1203], ["N", 0.0, 0.8333, 0.1203], ["N", 1.0, 0.3333, 0.1203], ["Ga", 0.1667, 0.6667, 0.1607], ["Ga", 0.3333, 1.0, 0.1607], ["Ga", 0.1667, 0.1667, 0.1607], ["Ga", 0.3333, 0.5, 0.1607], ["Ga", 0.5, 0.8333, 0.1607], ["Ga", 0.5, 0.3333, 0.1607], ["Ga", 0.6667, 0.6667, 0.1607], ["Ga", 0.8333, 1.0, 0.1607], ["Ga", 0.6667, 0.1667, 0.1607], ["Ga", 0.8333, 0.5, 0.1607], ["Ga", 0.0, 0.8333, 0.1607], ["Ga", 1.0, 0.3333, 0.1607], ["N", 0.0, 0.5, 0.1739], ["N", 0.1667, 0.8333, 0.1739], ["N", 0.0, 0.0, 0.1739], ["N", 0.1667, 0.3333, 0.1739], ["N", 0.3333, 0.6667, 0.1739], ["N", 0.3333, 0.1667, 0.1739], ["N", 0.5, 0.5, 0.1739], ["N", 0.6667, 0.8333, 0.1739], ["N", 0.5, 0.0, 0.1739], ["N", 0.6667, 0.3333, 0.1739], ["N", 0.8333, 0.6667, 0.1739], ["N", 0.8333, 0.1667, 0.1739], ["Ga", 0.0, 0.5, 0.2143], ["Ga", 0.1667, 0.8333, 0.2143], ["Ga", 0.0, 0.0, 0.2143], ["Ga", 0.1667, 0.3333, 0.2143], ["Ga", 0.3333, 0.6667, 0.2143], ["Ga", 0.3333, 0.1667, 0.2143], ["Ga", 0.5, 0.5, 0.2143], ["Ga", 0.6667, 0.8333, 0.2143], ["Ga", 0.5, 0.0, 0.2143], ["Ga", 0.6667, 0.3333, 0.2143], ["Ga", 0.8333, 0.6667, 0.2143], ["Ga", 0.8333, 0.1667, 0.2143], ["N", 0.1667, 0.6667, 0.2275], ["N", 0.3333, 1.0, 0.2275], ["N", 0.1667, 0.1667, 0.2275], ["N", 0.3333, 0.5, 0.2275], ["N", 0.5, 0.8333, 0.2275], ["N", 0.5, 0.3333, 0.2275], ["N", 0.6667, 0.6667, 0.2275], ["N", 0.8333, 1.0, 0.2275], ["N", 0.6667, 0.1667, 0.2275], ["N", 0.8333, 0.5, 0.2275], ["N", 0.0, 0.8333, 0.2275], ["N", 1.0, 0.3333, 0.2275], ["H", 0.3333, 1.0, 0.2485], ["H", 0.1667, 0.1667, 0.2485], ["H", 0.3333, 0.5, 0.2485], ["H", 0.5, 0.8333, 0.2485], ["H", 0.6667, 0.6667, 0.2485], ["H", 0.6667, 0.1667, 0.2485], ["H", 0.8333, 0.5, 0.2485], ["H", 0.0, 0.8333, 0.2485], ["H", 1.0, 0.3333, 0.2485], ["Ga", 0.1406, 0.9654, 0.9478], ["O", 0.2068, 0.0266, 0.6573], ["O", 0.0389, 0.5432, 0.9634], ["O", 0.8705, 0.1959, 0.9603], ["Ga", 0.2648, 0.6333, 0.7766], ["Ga", 0.6684, 0.478, 0.9456], ["Ga", 0.9583, 0.8868, 0.852], ["O", 0.719, 0.5082, 0.7079], ["O", 0.4396, 0.773, 0.771], ["Ga", 0.681, 0.0971, 0.6444], ["O", 0.8115, 0.2451, 0.6698], ["O", 0.7269, 0.6034, 0.8173], ["O", 0.5199, 0.9897, 0.6182], ["O", 0.6793, 0.6032, 0.7664], ["O", 0.6981, 0.0791, 0.7613], ["O", 0.1733, 0.828, 0.6147], ["O", 0.3194, 0.6616, 0.6165], ["Ga", 0.275, 0.1562, 0.8079], ["Ga", 0.8376, 0.5233, 0.6286], ["Ga", 0.9983, 0.6627, 0.7462], ["O", 0.6237, 0.1951, 0.9136], ["O", 0.4733, 0.2464, 0.8079], ["O", 0.8218, 0.9916, 0.7031], ["O", 0.247, 0.2706, 0.8322], ["O", 0.3085, 0.0111, 0.9106], ["O", 0.7574, 0.7677, 0.9136], ["O", 0.8004, 0.6579, 0.9632], ["O", 0.6401, 0.8058, 0.9645], ["O", 0.5211, 0.5038, 0.6147], ["Ga", 0.0358, 0.2879, 0.9338], ["O", 0.0239, 0.8969, 0.9171], ["O", 0.8345, 0.9114, 0.7605], ["O", 0.7664, 0.7331, 0.6667], ["O", 0.2344, 0.486, 0.7535], ["Nb", 0.1701, 0.6395, 0.9363], ["O", 0.1447, 0.5084, 0.6567], ["O", 0.9055, 0.2215, 0.7284], ["O", 0.6755, 0.3441, 0.7704], ["O", 0.4841, 0.1838, 0.8622], ["O", 0.372, 0.7504, 0.9146], ["Ga", 0.5858, 0.1864, 0.8323], ["O", 0.2191, 0.2057, 0.7744], ["O", 0.9266, 0.88, 0.8161], ["O", 0.133, 0.977, 0.8679], ["O", 0.826, 0.4819, 0.6655], ["Ga", 0.6837, 0.8234, 0.6866], ["O", 0.549, 0.1436, 0.6613], ["O", 0.6743, 0.3353, 0.9628], ["O", 0.1335, 0.476, 0.9202], ["O", 0.2189, 0.5178, 0.8081], ["Ga", 0.1051, 0.8035, 0.7974], ["O", 0.1819, 0.3374, 0.9614], ["O", 0.4752, 0.6416, 0.6549], ["O", 0.1516, 0.7095, 0.7701], ["Ga", 0.3181, 0.3076, 0.9432], ["O", 0.3054, 0.8228, 0.8619], ["O", 0.0174, 0.6547, 0.8233], ["O", 0.1684, 0.8288, 0.9616], ["O", 0.2194, 0.9741, 0.8092], ["Ga", 0.6474, 0.669, 0.635], ["O", 0.1381, 0.2048, 0.9168], ["O", 0.0319, 0.0094, 0.6195], ["Nb", 0.3237, 0.3887, 0.7629], ["O", 0.6354, 0.8055, 0.615], ["Ga", 0.8101, 0.0306, 0.7397], ["Ga", 0.726, 0.8901, 0.8938], ["Ga", 0.0646, 0.876, 0.637], ["Ga", 0.9979, 0.3401, 0.6382], ["O", 0.4913, 0.4574, 0.9603], ["O", 0.9475, 0.749, 0.7748], ["O", 0.973, 0.9615, 0.9639], ["Ga", 0.0644, 0.0528, 0.8955], ["Nb", 0.7955, 0.7838, 0.7881], ["O", 0.3397, 0.5597, 0.8637], ["Ga", 0.4781, 0.3362, 0.6325], ["Nb", 0.7747, 0.2892, 0.747], ["O", 0.0149, 0.7145, 0.6558], ["O", 0.6332, 0.9266, 0.6624], ["O", 0.8836, 0.4459, 0.8671], ["Nb", 0.8584, 0.5552, 0.843], ["O", 0.0874, 0.7084, 0.9072], ["O", 0.5401, 0.3702, 0.6684], ["O", 0.984, 0.501, 0.6163], ["Ga", 0.3923, 0.7368, 0.8769], ["Ga", 0.6173, 0.5686, 0.728], ["O", 0.8833, 0.221, 0.9086], ["O", 0.385, 0.1599, 0.6158], ["Ga", 0.8803, 0.2769, 0.8736], ["Ga", 0.8724, 0.6549, 0.6862], ["Ga", 0.6565, 0.9679, 0.8381], ["O", 0.733, 0.1505, 0.8513], ["O", 0.9203, 0.4669, 0.7443], ["Ga", 0.5721, 0.9309, 0.7846], ["O", 0.4481, 0.46, 0.7931], ["O", 0.6564, 0.2432, 0.7172], ["Ga", 0.4791, 0.8055, 0.6389], ["O", 0.994, 0.7366, 0.7141], ["O", 0.0441, 0.3293, 0.8547], ["Nb", 0.6112, 0.4363, 0.7957], ["O", 0.6118, 0.7206, 0.7171], ["O", 0.432, 0.3183, 0.9135], ["O", 0.5472, 0.0172, 0.8154], ["O", 0.6849, 0.8779, 0.807], ["Ga", 0.2999, 0.4958, 0.6412], ["O", 0.2836, 0.1392, 0.9613], ["O", 0.3341, 0.837, 0.6559], ["O", 0.8338, 0.1907, 0.6188], ["Ga", 0.1676, 0.6813, 0.6424], ["Ga", 0.1523, 0.1591, 0.6465], ["Nb", 0.2186, 0.4214, 0.8395], ["O", 0.3353, 0.6983, 0.9632], ["Ga", 0.2076, 0.8679, 0.885], ["Ga", 0.8004, 0.8176, 0.9501], ["O", 0.4474, 0.4072, 0.7356], ["Ga", 0.3726, 0.0172, 0.6438], ["O", 0.1451, 0.3576, 0.6149], ["O", 0.7622, 0.5205, 0.9134], ["O", 0.6606, 0.9582, 0.92], ["Ga", 0.7182, 0.1357, 0.9361], ["Nb", 0.4655, 0.1809, 0.9], ["O", 0.3106, 0.3298, 0.6465], ["O", 0.8964, 0.9879, 0.8738], ["Ga", 0.8954, 0.6976, 0.9072], ["O", 0.5508, 0.0084, 0.9613], ["O", 0.5895, 0.8381, 0.8663], ["O", 0.6696, 0.3651, 0.6171], ["O", 0.8801, 0.7076, 0.8672], ["Ga", 0.9048, 0.1755, 0.6908], ["O", 0.7151, 0.3796, 0.824], ["O", 0.0295, 0.2091, 0.6629], ["Ga", 0.5057, 0.8376, 0.9439], ["O", 0.8179, 0.6708, 0.6155], ["Nb", 0.6669, 0.3266, 0.6816]]}, "definitions": "The barrier for holes is the channel's valence edge less the insulator's, and that for electrons is the insulator's conduction edge less the channel's. By our own rule, the glass's valence edge passes over one filled level for every 20 anions, which in oxides usually puts it 0.2 to 0.7 eV under the highest, and with nitrogen can put it further. Its conduction edge passes over up to as many empty levels that are spread over fewer than ten atoms.", "run_times": ["r²SCAN and HSE06 on the channel's crystal (4 atoms): 11 s on 16 vCPUs (Intel Xeon).", "melt, quench and vibrations of the glass with PET-MAD, 6 runs (119 atoms): 2,538 to 2,994 s each on 4 vCPUs (AMD EPYC).", "r²SCAN relaxation of the glass in the DFT code, 6 runs (119 atoms): 226 to 784 s each on 16 vCPUs (AMD EPYC).", "levels of the glass in the DFT code, once with HSE06 and twice with dielectric-dependent PBE0, 6 runs (119 atoms): 378 to 863 s each on 16 vCPUs (AMD EPYC, Intel Xeon).", "melt and quench of the insulator on the channel with PET-MAD, 10 runs (301 atoms): 961 to 3,075 s each on 16 vCPUs (AMD EPYC, Intel Xeon).", "r²SCAN relaxation of the stack in the DFT code, 10 runs (391 atoms): 433 to 1,343 s each on 16 vCPUs (AMD EPYC, Intel Xeon)."]}